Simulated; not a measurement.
{"formula": "HfCo2Pd", "space_group": "P4/mmm", "property": "Bader charges", "method": {"name": "r²SCAN, with Bader's analysis of the density", "program": "our DFT code", "known_error": "In our tests on over 100 crystals, our DFT code's and VASP's mean charges of an element differed by 0.01 e in the median, and by about 0.3 e at most, in perchlorates, where our DFT code's match a calculation with all the electrons."}, "notes": ["A Bader charge is not an oxidation state: in a salt it's usually smaller, and in an alloy it also counts how the atoms share the space.", "Our own script averages the atoms' charges, and gives any maximum of the density on a bond between two like atoms of a non-metal or metalloid to those atoms.", "Electrons between the atoms, as in an electride, count as an atom's unless the density has a maximum there.", "The values leave out spin–orbit coupling.", "The remaining notes are on the crystal's structure and ground state.", "r²SCAN puts the magnetic metals Cr, Fe and Co too low in energy beside many of their compounds, so one that has been made can seem unstable, most of all where that element is among its competing phases.", "r²SCAN can give a metal moments that are too large, or that the real one lacks, and can choose the wrong order."], "values": {"mean_charges_e": {"Hf": 1.62, "Co": -0.31, "Pd": -1.0}, "mean_basin_volumes_Å3": {"Hf": 12.3, "Co": 13.2, "Pd": 17.3}}, "structure": {"cell": {"a": 3.799, "c": 3.871}, "sites": [["Hf", "1a", 0, 0, 0], ["Co", "2e", 0, 0.5, 0.5], ["Pd", "1c", 0.5, 0.5, 0]], "relaxed_in": "r²SCAN", "starting_structure": "a calculated one from the Alexandria database"}, "ground_state": {"method": "r²SCAN", "program": "our DFT code", "energy_above_hull_meV_per_atom": 144, "magnetic_order": "ferromagnetic"}, "run_times": {"this_property": ["Our DFT code, r²SCAN single point with Bader charges (4 atoms, 3,888 k-points, spin-polarised): 2.4 min on 4 vCPUs (Intel Xeon)."]}}